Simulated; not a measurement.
{"formula": "RaCl2", "space_group": "Fm-3m", "property": "spin–orbit splittings at the band edges", "method": {"name": "r²SCAN with spin–orbit coupling", "program": "dft", "known_error": "In our tests on 11 semiconductors with no atom heavier than tellurium, r²SCAN's split-off energies were typically 5% under the measured ones (in Carrier and Wei, arXiv:cond-mat/0403409), while its gaps are usually too narrow, and its spin splittings have had only one test against measurement (Sakano et al., arXiv:1205.3005)."}, "notes": ["The bands, and so the gap, were made self-consistent with spin–orbit coupling, with no atom moved.", "The crystal has an inversion, which with time reversal keeps every level twofold, so no band's spins are split.", "Coordinates of k are in the reciprocal axes of the conventional cell.", "The remaining notes are on the crystal's structure and ground state.", "Nearly all the compounds of Ra from which the hull is built are copies of like elements' compounds, so a missing competing phase is likelier than usual.", "The gap of a halide in r²SCAN+rVV10 is typically 25 to 35% too narrow, by our tests."], "caution": "The crystal's structure or ground state is in some doubt; see the notes after the results.", "values": {"r²SCAN_gap_without_the_coupling_eV": 5.86, "r²SCAN_gap_with_the_coupling_eV": 5.81, "valence_top_at": "near k = (0.38, 0, 0)", "conduction_bottom_at": "Γ", "valence_spin_splitting_meV": 0, "valence_spin_splitting_coefficient_α_eV_Å": 0, "conduction_spin_splitting_meV": 0, "conduction_spin_splitting_coefficient_α_eV_Å": 0}, "structure": {"cell": {"a": 7.476}, "sites": [["Ra", "4a", 0, 0, 0], ["Cl", "8c", 0.25, 0.25, 0.25]], "relaxed_in": "r²SCAN+rVV10", "starting_structure": "a guess, made by putting other elements into another crystal's structure, with its cell estimated from like compounds, by learned potentials and a fit to DFT's volumes"}, "ground_state": {"method": "r²SCAN+rVV10", "program": "dft", "energy_above_hull_meV_per_atom": 15, "magnetic_order": "none"}, "notes_on_the_results": {"notes": ["Without the coupling, the valence edge at X has three levels within 238 meV. With it, the second pair of levels there lies 200 meV lower than the first, and the third 283 meV lower. The closest fit to one threefold level has a split-off energy of 106 meV. That doesn't count as a value, since unrelated levels can fit an energy so far under their spread by chance.", "Without the coupling, the conduction edge isn't a threefold level that lies clear of the other bands, so it gets no split-off energy.", "The remaining notes are on the crystal's structure and ground state.", "The crystal lies 15 meV per atom above another structure of this formula, one built by analogy with a form of BaCl₂, in space group Pnma."]}, "run_times": {"this_property": ["r²SCAN single point, 2 runs (3 atoms): 2 s (5×5×5 k-mesh) and 2 s (7×7×7 k-mesh) on 4 vCPUs (AMD EPYC).", "r²SCAN single point with band energies, 2 runs (3 atoms, 5×5×5 k-mesh): 2 s (bands at 5 k-points) and 3 s (bands at 30 k-points) on 4 vCPUs (AMD EPYC).", "r²SCAN+SOC single point with band energies (3 atoms, 5×5×5 k-mesh, with a search for the band edges over many further k-points): 17 s on 4 vCPUs (AMD EPYC).", "Together these used 1.7 vCPU-minutes."]}}